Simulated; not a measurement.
{"formula": "TiNiCuZn", "space_group": "F-43m", "property": "plasma frequency and Fermi velocity", "method": {"name": "r²SCAN", "program": "The DFT code and BoltzTraP2 26.3.1", "known_error": "In our tests on 28 metals, its plasma frequencies missed the measured ones by 13% in the median and were mostly too high, most of all in the magnets Fe and FeSn, at 1.7 and 2.6 times the measured."}, "notes": ["BoltzTraP2 interpolated the bands from 145 irreducible k-points. The sums over the Fermi surface are at 300 K, without spin–orbit coupling. The plasma frequency is Drude's, unscreened. All electrons are taken to have one mean free path λ, which isn't calculated. Correlations that make electrons heavier are left out."], "values": {"plasma_frequency_eV": 4.19, "rms_fermi_velocity_1e5_m_per_s": 3.3, "resistivity_times_mean_free_path_1e-16_ohm_m2": 9.8}, "structure": {"cell": {"a": 5.875}, "sites": [["Ti", "4a", 0, 0, 0], ["Ni", "4c", 0.25, 0.25, 0.25], ["Cu", "4d", 0.75, 0.75, 0.75], ["Zn", "4b", 0.5, 0.5, 0.5]], "relaxed_in": "r²SCAN", "starting_structure": "a calculated one from the Open Quantum Materials Database"}, "ground_state": {"method": "r²SCAN", "program": "dft", "energy_above_hull_meV_per_atom": 19, "magnetic_order": "none"}, "notes_on_the_results": {"notes": ["On their own k-mesh, these sums have 0.78 states per eV and atom at the Fermi level."]}, "run_times": {"this_property": ["r²SCAN single point with band energies, 3 runs (4 atoms, 1,024 k-points): from 7 s (bands at 56 k-points) to 15 s (bands at 320 k-points) on 4 vCPUs (AMD EPYC), summing to 31 s.", "BoltzTraP2, band interpolation and Boltzmann transport, 2 runs (4 atoms, 4 bands): 7 s (145 irreducible k-points) and 8 s (56 irreducible k-points) on 4 vCPUs (AMD EPYC).", "Together these used 3.1 vCPU-minutes."]}}